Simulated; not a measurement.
{"material": "amorphous SiO₂/largely crystalline HfO₂ with an oxide layer of 75% Sc and 25% Ta", "family": "dipole layers between amorphous silica and largely crystalline hafnia", "design": {"dopant": "Ta", "codopant": "Sc", "share": 75}, "added_cations_1e14_per_cm2": {"Sc": 5.44, "Ta": 1.81}, "method": "Learned potentials made this structure. NEP89 quenched the two films, and PET-MAD relaxed them, and then, with every mass set to 25 u, melted the middle of the stack at 5000 K, held it at 3200 K for 4.5 ps, cooled it to 1400 K in 9 ps and then to 100 K, and relaxed it. r²SCAN at 500 eV (PAW, Γ point, dipole correction) then relaxed it for up to 12 steps, towards 0.12 eV/Å. Atoms tagged 0 stayed where the potentials put them, and those tagged 2 moved as one body. The undoped stacks' and crystalline oxides' values were calculated beforehand in the DFT code, with the same PAW files. A threshold shift is the vacuum step of a blank, which is the same stack with a layer of HfO₂, less this stack's.", "check_against_measurements": "This method missed its check: for six elements, differences between mean shifts were 0.32 V off, where 0.25 was allowed and predicting no change gives 0.44. That supports a large change's direction, and not its size. The other quantities are unchecked. Measured with Sc alone, in other stacks: −0.05 V for a whole film of its oxide, with fixed charge taken out (Adachi et al., ECS Transactions 11(4), 157, 2007).", "limits": "There is no silicon channel, gate metal or fixed charge, and the layer was put at the interface by hand. The potentials have no explicit long-range electrostatics. PET-MAD's energies favour large dipoles more than r²SCAN's do, so it probably exaggerates differences between layers. The slab's free faces can set its gap. The melt's height is fixed by an assumed volume for each oxide, which the added thickness mostly repeats.", "note": "This is one small glass. Its step scatters from glass to glass by 0.6 to 1.2 V, depending on the layer, so only the mean of many is a prediction. A state's shares are as the DFT code divides it among the atoms, and another division would give other shares.", "zero_of_the_shifts": "The blank only adds HfO₂ to HfO₂, which should shift nothing, yet its vacuum step lies 0.26 ± 0.05 V from that of the stack with no layer, for an unknown cause. So the zero of these shifts is unsure by about that much, and those from the blank were mostly more negative than the measured ones. This layer's mean shift is negative from the blank and positive from the stack with no layer, so the calculation doesn't show which way it moves a threshold.", "threshold_shift_of_all_cells_V": {"mean": -0.131, "standard_error": 0.081, "cells": 126, "mean_from_the_stack_with_no_layer": 0.129}, "r2SCAN": {"vacuum_step_hafnia_less_silica_eV": -0.471, "slab_gap_eV": 3.197, "highest_filled_state_shares": {"O": 0.95, "Si": 0.0, "Hf": 0.05, "Ta": 0.0, "Sc": 0.0}, "lowest_empty_state_shares": {"O": 0.32, "Si": 0.02, "Hf": 0.05, "Ta": 0.47, "Sc": 0.15}, "threshold_shift_V": -0.631, "largest_force_left_eV_per_angstrom": 0.041, "dopants": {"Sc": {"effective_coordination_number": 5.07, "oxygen_bond_angstrom": 2.084, "share_of_its_oxygens_on_Si": 0.22, "share_of_its_oxygens_on_Hf": 0.7}, "Ta": {"effective_coordination_number": 5.14, "oxygen_bond_angstrom": 1.95, "share_of_its_oxygens_on_Si": 0.5, "share_of_its_oxygens_on_Hf": 0.42}}, "Si_O_Si_bridges": 42, "oxygens_on_one_Si": 12, "O_O_bonds": 0}, "structure_from_the_learned_potentials": {"cell_angstrom": [10.5, 10.5, 29.0], "elements": "O Si O Si O O Si Si O Si O Si O O O O Si O O O O Si Si O O O Si O O O O O Si O O O O Si O O O O Si O O Si Si Si O O O Si O O Si O O O O O O Si Si O O O O O Si Si Si Si O O O O O Hf O Hf O Hf O O O O Hf O O O Hf O O O Hf Hf O O O O O Hf O O O Hf O O O O O Hf Hf Hf Hf Hf Hf O O Hf O O O O Hf Hf O Hf O O Hf O Hf O O O O Hf Hf Hf O O O O O O Ta Sc O Sc O O O Sc Sc O Sc Sc O O O O O O Ta O", "tags": "1100011110000011101010000110011010101000100101000000110010011111111111001212111211112212122112111112212212221221121221222122121222221111221212111111111111111111111111", "positions_angstrom": [[3.112, 2.326, 12.207], [6.603, 3.63, 10.912], [5.775, 4.204, 5.695], [0.482, 7.724, 6.338], [7.397, 4.171, 7.705], [2.591, 3.79, 10.155], [5.7, 9.774, 11.129], [0.9, 7.546, 11.93], [6.953, 3.357, 12.483], [7.151, 4.893, 6.258], [1.87, 5.605, 8.573], [2.647, 4.184, 8.584], [4.549, 8.046, 6.596], [10.038, 4.964, 7.569], [7.069, 2.544, 9.816], [5.381, 6.448, 11.208], [6.417, 6.424, 9.952], [0.224, 9.252, 5.794], [7.51, 7.65, 9.902], [6.677, 8.81, 7.709], [4.939, 0.557, 11.765], [1.114, 0.074, 6.246], [10.056, 5.0, 5.938], [2.691, 8.866, 8.499], [0.391, 0.531, 7.614], [0.024, 1.757, 15.357], [3.518, 3.709, 11.468], [0.072, 7.45, 7.913], [1.223, 1.496, 5.465], [10.024, 5.757, 10.005], [0.653, 1.317, 12.368], [8.544, 4.627, 5.434], [2.941, 9.034, 10.081], [0.797, 4.043, 5.458], [3.436, 5.083, 12.433], [3.434, 2.932, 5.749], [6.766, 10.166, 9.963], [5.918, 7.465, 7.227], [4.088, 4.281, 7.848], [10.306, 6.548, 5.456], [4.383, 7.69, 13.188], [8.363, 1.619, 7.799], [0.286, 5.98, 8.594], [9.922, 3.393, 11.384], [2.669, 10.062, 6.3], [8.703, 6.083, 13.994], [9.507, 0.617, 8.422], [7.537, 9.067, 9.054], [5.611, 6.534, 8.519], [2.092, 7.518, 6.286], [8.942, 9.605, 8.526], [4.738, 3.371, 6.652], [8.681, 0.838, 12.014], [9.995, 1.248, 9.846], [7.131, 2.637, 8.189], [1.788, 3.089, 7.711], [8.799, 5.471, 12.479], [5.706, 2.26, 7.422], [6.842, 6.506, 6.29], [8.041, 7.55, 13.87], [4.53, 8.852, 10.431], [9.905, 1.71, 11.39], [4.708, 6.182, 12.641], [7.178, 5.029, 10.292], [4.999, 3.664, 10.884], [1.974, 7.907, 10.769], [6.591, 9.084, 12.283], [2.601, 0.012, 10.712], [3.337, 0.724, 11.997], [9.949, 5.012, 11.444], [1.808, 2.898, 6.074], [3.081, 8.616, 6.934], [1.758, 9.413, 15.572], [2.067, 9.161, 23.562], [3.974, 2.662, 18.564], [5.568, 9.159, 23.558], [0.009, 7.196, 17.878], [8.674, 0.567, 15.943], [5.466, 5.398, 19.893], [3.818, 2.762, 23.124], [2.031, 0.426, 19.976], [0.99, 9.057, 17.426], [4.599, 9.147, 15.412], [1.643, 7.762, 13.348], [3.82, 4.231, 21.733], [7.32, 4.23, 21.742], [3.863, 0.862, 19.275], [2.076, 6.718, 23.507], [2.427, 8.171, 18.504], [0.317, 4.234, 21.746], [7.317, 2.757, 23.129], [9.534, 9.409, 16.743], [5.288, 7.831, 19.052], [9.067, 6.717, 23.514], [3.568, 6.796, 19.282], [0.369, 1.457, 19.382], [1.996, 5.589, 19.861], [7.137, 0.301, 17.404], [0.84, 3.294, 18.78], [2.071, 3.91, 23.554], [7.322, 1.505, 21.543], [5.215, 4.132, 18.376], [3.826, 6.759, 21.548], [0.31, 1.508, 21.548], [9.156, 0.46, 19.869], [5.57, 5.348, 22.03], [0.315, 9.48, 21.749], [7.32, 6.758, 21.552], [2.994, 6.694, 15.238], [3.816, 9.479, 21.742], [9.066, 3.908, 23.562], [8.051, 3.922, 16.97], [0.196, 5.451, 18.92], [3.819, 8.01, 23.135], [0.981, 0.536, 14.144], [0.317, 8.013, 23.142], [9.068, 5.349, 22.038], [9.973, 4.574, 17.078], [5.569, 1.465, 23.494], [7.318, 8.01, 23.138], [3.816, 1.504, 21.543], [7.002, 3.158, 18.666], [7.32, 9.477, 21.744], [5.569, 6.715, 23.508], [8.593, 9.502, 12.803], [0.316, 2.761, 23.132], [5.764, 0.337, 19.819], [5.569, 0.093, 22.025], [0.32, 6.76, 21.557], [9.066, 9.161, 23.566], [2.066, 0.097, 22.031], [5.565, 3.907, 23.555], [5.889, 9.154, 17.682], [4.19, 10.24, 17.766], [9.069, 2.048, 17.63], [9.051, 5.485, 19.928], [2.066, 1.469, 23.499], [9.066, 0.097, 22.032], [7.495, 1.267, 19.145], [2.071, 5.35, 22.032], [5.548, 5.55, 13.882], [9.064, 1.466, 23.505], [0.967, 0.535, 17.738], [3.862, 5.495, 17.661], [7.584, 2.478, 15.361], [2.007, 4.179, 15.479], [6.438, 3.643, 14.32], [0.716, 3.082, 16.726], [7.728, 8.359, 18.613], [8.566, 7.563, 17.047], [5.848, 4.182, 16.418], [0.768, 5.826, 12.121], [6.705, 8.004, 16.253], [6.274, 8.516, 14.398], [7.156, 6.692, 19.497], [7.474, 10.151, 14.545], [1.415, 5.745, 14.258], [3.967, 4.849, 15.661], [7.612, 5.752, 17.742], [4.692, 3.18, 14.439], [2.874, 10.399, 13.36], [7.899, 5.001, 14.935], [10.134, 6.224, 14.73], [10.018, 8.345, 11.852], [3.129, 8.478, 14.553], [9.93, 9.966, 14.212]]}, "structure_after_r2SCAN": {"cell_angstrom": [10.5, 10.5, 29.0], "elements": "O Si O Si O O Si Si O Si O Si O O O O Si O O O O Si Si O O O Si O O O O O Si O O O O Si O O O O Si O O Si Si Si O O O Si O O Si O O O O O O Si Si O O O O O Si Si Si Si O O O O O Hf O Hf O Hf O O O O Hf O O O Hf O O O Hf Hf O O O O O Hf O O O Hf O O O O O Hf Hf Hf Hf Hf Hf O O Hf O O O O Hf Hf O Hf O O Hf O Hf O O O O Hf Hf Hf O O O O O O Ta Sc O Sc O O O Sc Sc O Sc Sc O O O O O O Ta O", "tags": "1100011110000011101010000110011010101000100101000000110010011111111111001212111211112212122112111112212212221221121221222122121222221111221212111111111111111111111111", "positions_angstrom": [[3.126, 2.411, 12.205], [6.596, 3.676, 10.893], [5.775, 4.204, 5.695], [0.482, 7.724, 6.338], [7.397, 4.171, 7.705], [2.58, 3.797, 10.145], [5.699, 9.882, 11.08], [0.889, 7.655, 11.917], [6.943, 3.449, 12.462], [7.151, 4.893, 6.258], [1.87, 5.605, 8.573], [2.647, 4.184, 8.584], [4.549, 8.046, 6.596], [10.038, 4.964, 7.569], [7.058, 2.568, 9.811], [5.415, 6.503, 11.202], [6.429, 6.445, 9.947], [0.224, 9.252, 5.794], [7.52, 7.668, 9.903], [6.677, 8.81, 7.709], [4.935, 0.688, 11.65], [1.114, 0.074, 6.246], [10.056, 5.0, 5.938], [2.691, 8.866, 8.499], [0.391, 0.531, 7.614], [0.03, 1.962, 15.19], [3.528, 3.782, 11.448], [0.072, 7.45, 7.913], [1.223, 1.496, 5.465], [10.027, 5.806, 9.996], [0.704, 1.381, 12.284], [8.544, 4.627, 5.434], [2.951, 9.097, 10.069], [0.797, 4.043, 5.458], [3.436, 5.169, 12.37], [3.434, 2.932, 5.749], [6.783, 10.212, 9.912], [5.918, 7.465, 7.227], [4.088, 4.281, 7.848], [10.306, 6.548, 5.456], [4.322, 7.788, 13.089], [8.363, 1.619, 7.799], [0.286, 5.98, 8.594], [9.961, 3.481, 11.373], [2.669, 10.062, 6.3], [8.685, 6.256, 13.932], [9.507, 0.617, 8.422], [7.537, 9.067, 9.054], [5.611, 6.534, 8.519], [2.092, 7.518, 6.286], [8.942, 9.605, 8.526], [4.738, 3.371, 6.652], [8.7, 0.975, 11.972], [10.01, 1.305, 9.81], [7.131, 2.637, 8.189], [1.788, 3.089, 7.711], [8.812, 5.581, 12.448], [5.706, 2.26, 7.422], [6.842, 6.506, 6.29], [7.99, 7.695, 13.751], [4.543, 8.926, 10.406], [9.945, 1.804, 11.346], [4.686, 6.276, 12.607], [7.198, 5.058, 10.265], [4.993, 3.735, 10.823], [1.991, 7.985, 10.776], [6.584, 9.252, 12.262], [2.608, 0.098, 10.636], [3.336, 0.82, 11.922], [9.97, 5.098, 11.446], [1.808, 2.898, 6.074], [3.081, 8.616, 6.934], [1.819, 9.605, 15.526], [2.207, 9.407, 23.396], [4.066, 2.882, 18.418], [5.707, 9.405, 23.392], [0.189, 7.499, 17.745], [8.743, 0.824, 15.841], [5.613, 5.628, 19.732], [3.958, 3.008, 22.958], [2.116, 0.584, 19.778], [1.159, 9.414, 17.417], [4.622, 9.28, 15.297], [1.586, 7.912, 13.347], [3.96, 4.477, 21.567], [7.459, 4.476, 21.576], [3.966, 1.089, 19.125], [2.216, 6.964, 23.341], [2.613, 8.436, 18.373], [0.457, 4.48, 21.58], [7.457, 3.003, 22.963], [9.71, 9.762, 16.725], [5.451, 8.069, 18.973], [9.207, 6.963, 23.348], [3.724, 7.036, 19.15], [0.489, 1.748, 19.249], [2.143, 5.855, 19.705], [7.287, 0.585, 17.326], [0.96, 3.578, 18.71], [2.211, 4.156, 23.388], [7.461, 1.751, 21.377], [5.31, 4.344, 18.249], [3.966, 7.006, 21.382], [0.45, 1.754, 21.382], [9.296, 0.719, 19.715], [5.71, 5.595, 21.864], [0.455, 9.726, 21.582], [7.46, 7.004, 21.386], [2.983, 6.853, 15.199], [3.956, 9.725, 21.576], [9.205, 4.155, 23.396], [8.208, 4.217, 16.86], [0.348, 5.707, 18.759], [3.959, 8.257, 22.969], [1.024, 0.663, 14.094], [0.457, 8.259, 22.976], [9.207, 5.596, 21.872], [10.14, 4.798, 16.94], [5.709, 1.712, 23.328], [7.458, 8.256, 22.972], [3.956, 1.751, 21.376], [7.127, 3.44, 18.531], [7.46, 9.723, 21.578], [5.709, 6.961, 23.342], [8.619, 9.64, 12.745], [0.456, 3.008, 22.966], [5.895, 0.574, 19.654], [5.708, 0.339, 21.859], [0.459, 7.006, 21.39], [9.205, 9.407, 23.4], [2.206, 0.343, 21.865], [5.705, 4.154, 23.389], [6.061, 9.437, 17.674], [4.34, 10.492, 17.616], [9.24, 2.335, 17.551], [9.197, 5.721, 19.756], [2.206, 1.716, 23.333], [9.206, 0.343, 21.866], [7.63, 1.567, 19.053], [2.21, 5.596, 21.866], [5.49, 5.656, 13.874], [9.204, 1.713, 23.339], [1.191, 1.01, 17.511], [3.986, 5.733, 17.538], [7.648, 2.652, 15.329], [2.053, 4.344, 15.403], [6.438, 3.754, 14.312], [0.813, 3.173, 16.653], [7.914, 8.627, 18.55], [8.771, 7.896, 16.952], [5.927, 4.411, 16.313], [0.768, 5.938, 12.126], [6.865, 8.344, 16.21], [6.317, 8.747, 14.37], [7.315, 6.923, 19.343], [7.553, 10.352, 14.461], [1.362, 5.924, 14.299], [3.992, 5.026, 15.581], [7.81, 6.059, 17.552], [4.71, 3.249, 14.456], [2.899, 10.479, 13.273], [7.918, 5.146, 14.847], [10.078, 6.496, 14.711], [10.008, 8.444, 11.773], [3.142, 8.611, 14.475], [9.997, 10.073, 14.12]]}, "run_times": ["melt and quench of 2 cells with the learned potential PET-MAD, 64 runs (166 atoms): 2,144 to 5,477 s each on 4 vCPUs (AMD EPYC, Intel Xeon).", "r²SCAN relaxation, 127 runs (166 atoms): 121 to 1,001 s each on 16 vCPUs (AMD EPYC, Intel Xeon).", "HSE06 single point, 4 runs (166 atoms): 422 to 528 s each on 16 vCPUs (AMD EPYC)."]}